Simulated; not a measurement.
{"formula": "Ba2SrBi2", "space_group": "Ibam", "property": "relaxed structure and formation energy", "method": {"name": "r²SCAN+rVV10", "program": "our DFT code"}, "notes": ["A learned potential took the relaxation's first steps, and DFT finished it. No distortion of lower symmetry was looked for, except any that an order of spins or orbitals brings, so the crystal may be unstable against one.", "The values with spin–orbit coupling rest on a further run, with no atom moved. All the others leave it out. In our tests on six compounds, our DFT code and VASP differed by 0.01 eV per atom on average in the coupling's effect on the formation energy.", "The hull is built from a list of measured and predicted phases of these elements, in the same method. Most of those were relaxed by a learned potential and then loosely by DFT, which in a few left the potential's cell as it was.", "Without spin–orbit coupling, which lowers free atoms of Tl, Pb, Bi and Po, the cohesive energy is too high.", "The formation energy is relative to bcc Ba, fcc Sr (ferromagnetic in r²SCAN+rVV10, unlike the real metal; the moments lower that metal by about 8 meV per Sr atom) and rhombohedral Bi.", "Its two gaps alone don't show whether spin–orbit coupling has inverted the bands.", "Without spin–orbit coupling, the gap in r²SCAN+rVV10 of a compound of Pb, Bi or Po can be far wider than the real one, as it is in PbTe and Bi₂Te₃.", "With spin–orbit coupling a gap in r²SCAN+rVV10 is usually too narrow, unless the bands are inverted, so it needn't be nearer the real one than the gap without."], "structure": {"cell": {"a": 8.938, "b": 13.833, "c": 7.432}, "sites": [["Ba", "8j", 0.1425, 0.3555, 0], ["Sr", "4a", 0, 0, 0.25], ["Bi", "8j", 0.2474, 0.6133, 0]], "relaxed_in": "r²SCAN+rVV10", "before_relaxation": {"source": "a calculated one from the Alexandria database", "space_group": "Ibam", "cell": {"a": 9.08, "b": 13.937, "c": 7.533}, "sites": [["Ba", "8j", 0.1415, 0.3556, 0], ["Sr", "4a", 0, 0, 0.25], ["Bi", "8j", 0.2471, 0.6129, 0]]}}, "values": {"formation_energy_eV_per_atom": -1.095, "energy_above_hull_meV_per_atom": 62, "cohesive_energy_eV_per_atom": 3.39, "band_gap_eV": 0.71, "gap_is_direct": false, "least_direct_gap_eV": 0.89, "density_g_per_cm3": 5.64, "volume_Å3_per_atom": 45.95, "magnetic_order": "none", "formation_energy_with_spin_orbit_eV_per_atom": -1.081, "band_gap_with_spin_orbit_eV": 0.35, "least_direct_gap_with_spin_orbit_eV": 0.5, "dimensions_of_bonding": 3, "is_polar": false, "nearest_neighbours_Å": {"Sr–Bi": 3.32, "Ba–Bi": 3.49}, "neighbours": {"Ba": "5 Bi at 3.49 to 3.86 Å and 2 Sr at 4.20 Å", "Sr": "4 Bi at 3.32 Å, 2 Sr at 3.72 Å and 4 Ba at 4.20 Å", "Bi": "2 Sr at 3.32 Å and 5 Ba at 3.49 to 3.86 Å"}, "lowest_mixture_of_other_formulas": [{"formula": "Ba3Bi2", "space_group": "I-42d", "share_of_atoms": 0.667, "formation_energy_eV_per_atom": -1.177, "structure_is_by_analogy": true}, {"formula": "Sr3Bi2", "space_group": "R-3", "share_of_atoms": 0.333, "formation_energy_eV_per_atom": -1.116, "structure_is_by_analogy": true}], "energy_above_that_mixture_meV_per_atom": 62}, "notes_on_the_results": {"notes": ["Another structure of this formula, one from Alexandria in space group Cmc2_1, lies 27 meV per atom below the crystal. That structure has a formation energy of −1.122 eV per atom and 45.6 Å³ per atom, and is listed with 10 atoms in its primitive cell. On its own mesh of k-points, that structure's gap is 1.1 eV in r²SCAN+rVV10.", "No moments survive from a start with parallel spins.", "The band gap is indirect, from the zone-boundary point k = (0, 1, 0) to Γ. The least direct gap lies at the zone-boundary point k = (0, 1, 0). Here k is in the reciprocal axes of the conventional cell."], "on_the_method": {"known_error": "On compounds with a large volume per atom in our tests, it missed measured formation enthalpies by 0.06 eV per atom and volumes by 1.7% on average. Its competing phases and elements may have used any of our builds. Put on one zero, their energies agreed within 0.13 meV per atom in nine of ten, but about one magnetic run in fifty ended in another state."}}, "run_times": {"relaxation_and_ground_state": ["The learned potential PET-MAD, first guess at the structure, which DFT may not use (10 atoms): 13 s on 4 vCPUs (Intel Xeon).", "Our DFT code, r²SCAN+rVV10 single point, 2 runs (10 atoms): 12 s (32 k-points) and 16 s (3×3×3 k-mesh, spin-polarised) on 4 vCPUs.", "Our DFT code, r²SCAN+rVV10 relaxation, 2 runs (10 atoms): 10 s (48 k-points, 6 steps) and 27 s (5×5×5 k-mesh, 2 steps) on 16 vCPUs.", "Our DFT code, r²SCAN+rVV10 single point with band energies (10 atoms, 72 k-points, bands at 65 k-points): 9 s on 16 vCPUs (AMD EPYC).", "Our DFT code, r²SCAN+rVV10 single point with band energies (10 atoms, 72 k-points, bands at 8 k-points): 15 s on 4 vCPUs (AMD EPYC).", "Our DFT code, r²SCAN+rVV10+SOC single point with band energies, 2 runs (10 atoms, 32 k-points): 13 s (bands at 9 k-points) and 18 s (with a search for the band edges over many further k-points) on 16 vCPUs (AMD EPYC).", "Together these used 24 vCPU-minutes."]}}